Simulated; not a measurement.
{"formula": "SrBi2O6", "space_group": "P-31m", "property": "point defect", "of": {"defect": "Bi on Sr's site"}, "method": {"name": "HSE06 supercell at one k-point, with the atoms held where r²SCAN left them after a search in PBEsol, and corrected for its size", "program": "VASP 6.6.1, with our DFT code for the band gap and the permittivities, and pydefect 0.10.1 for the correction", "known_error": "This sort of defect wasn't checked systematically, but donors' levels deeper than 0.1 eV were 0.3 eV from measured ones on average, and anion vacancies' 0.5 eV."}, "notes": ["Charges from +3 to +1 were calculated, in a supercell of 54 atoms whose images lie 9.6 Å apart. There, at one mean-value k-point, away from Γ, VASP relaxed seven defect structures with PBEsol, and then, with r²SCAN, the best at each charge that the defect held. A relaxation stops, often at its first step in the second functional, once it is predicted to gain under 4 meV more in the first or 8 meV in the second, and that gain is counted. One that runs out of steps may have up to 50 meV left. The size correction (after Kumagai and Oba) uses a static permittivity of 7.7 to 12.4 by axis.", "A shallow level's depth isn't the hybrid's own, since the model takes its mass and permittivity from the study in r²SCAN. In such a compound of Bi, HSE06's gap may be too wide as well as too narrow, and the levels' depths err with it.", "The remaining notes are on the crystal's structure and ground state.", "The gap in r²SCAN is typically 20 to 30% too narrow, by our tests."], "caution": "Some of these results are doubtful; see the notes after them.", "structure": {"cell": {"a": 5.571, "c": 5.369}, "sites": [["Sr", "1a", 0, 0, 0], ["Bi", "2d", "1/3", "2/3", 0.5], ["O", "6k", 0.3706, 0, 0.2831]], "relaxed_in": "r²SCAN", "starting_structure": "a measured one from the Crystallography Open Database"}, "values": {"host_band_gap_eV": 2.77, "stable_charges": [1, 0], "further_charges_may_be_stable": true, "transition_levels": [{"charges": "+1/0", "above_valence_band_eV": 2.72, "below_conduction_band_eV": 0.05, "kind": "shallow donor"}]}, "ground_state": {"method": "r²SCAN", "program": "our DFT code", "energy_above_hull_meV_per_atom": 21, "magnetic_order": "none"}, "notes_on_the_results": {"notes": ["VASP then ran HSE06 on three of the defect's structures and on the perfect cell, with the atoms held. Those are the states that were stable in r²SCAN or might become so, and the hybrid hasn't tested any other charge. The valence-band top is the perfect cell's highest level, moved by r²SCAN's step from its k-point to the true top, and the gap of 2.8 eV is HSE06's by our DFT code. These values leave out spin–orbit coupling, which widens the ground state's gap by 0.04 eV.", "A charge of +3 isn't counted, since its last carriers may belong to the host, and stay near the defect only in so small a cell. But it may be a real state of the defect.", "As the Fermi level rises through the gap, the defect's charge seems to go from +3 to +1, then 0. (+3/+1) isn't settled, and came out 0.54 eV above the valence-band top and 2.23 eV below the conduction-band bottom. It takes more than one electron at once, but there the charge +2 lies 0.01 eV higher, so near that a negative U isn't shown. (+1/0) is shallow: no supercell had that charge, and a hydrogen-like model with a calculated band mass of 0.42 free-electron masses binds it by roughly 0.05 eV. No negative state was found to be stable in the gap.", "Counting from the valence-band top, the study from r²SCAN's energies, in the same gap, has (+1/0) shallow, about 0.05 eV from the conduction-band bottom by a hydrogen-like model.", "At a charge of +3, it has 6 O at 2.29 Å, where Sr had 6 O at 2.56 Å. At a charge of +1, it has 6 O at 2.43 Å, where Sr had 6 O at 2.56 Å.", "No run was made at a charge of 0, so a deeper state there isn't ruled out. No run was made at a negative charge, since the search stops where PBEsol shows no level of the defect's own for more electrons, so such a state isn't ruled out. Not every starting structure settled in the search for a distortion that traps an electron at a charge of +3, so a lower state at a charge of +2 may have been missed.", "Places off the site weren't searched at a charge of +3, and so small an ion may lie lower at one. Only the nearest neighbours are listed, so longer bonds may be left out.", "The remaining notes are on the crystal's structure and ground state.", "Learned potentials relaxed some other structures of this formula and put them higher, and DFT didn't calculate them, so one may still be lower."]}, "run_times": {"this_property": ["Our DFT code, r²SCAN single point (9 atoms, 80 k-points): 3 s on 4 vCPUs (AMD EPYC 9R45).", "Our DFT code, HSE06 single point with band energies (9 atoms, 80 k-points, bands at 1 k-point): 21 s on 16 vCPUs (AMD EPYC).", "Our DFT code, r²SCAN single point with band energies (9 atoms, 150 k-points, bands at 4 k-points): 7 s on 4 vCPUs (AMD EPYC).", "Our DFT code, r²SCAN DFPT Γ-point phonons, permittivity and Born charges with their ground state (9 atoms, 5×5×5 k-mesh, further k-points of its own for the field's response): 19 s on 16 vCPUs (AMD EPYC).", "pydefect, finite-size charge corrections, 13 runs: 2 to 3 s each on 4 vCPUs, summing to 29 s.", "Its runs, timed or not, include those on the perfect crystal, and the semilocal search for the defect's structures."]}}